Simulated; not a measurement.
{"formula": "SrFe2As2", "space_group": "I4/mmm", "property": "the optical frequencies, with the atoms that move in each", "method": {"name": "lattice dynamics at Γ, starting from the crystal as relaxed in HSEsol", "program": "our DFT code", "run_in": "HSEsol", "as_run": ["Our DFT code calculated the vibrations at Γ by perturbation theory in HSEsol, for the relaxed crystal, in its magnetic order and averaged over that order's domains. The force constants come from a coarser k-mesh than usual, on which soft polar vibrations come out too soft."], "in_general": "The harmonic frequencies at the zone centre of the primitive cell are calculated in the ground state's own method and magnetic order, for a metal or an insulator. They leave out the longitudinal shift, anharmonicity and the rest of the zone, so they can't show that a crystal is stable. Against 15 or more crystals' measurements, r²SCAN's and HSE06's highest frequency was typically 2 or 3% off, more if soft. Our DFT code gives the force constants, or VASP the forces on displaced atoms, from which our own scripts take them. The scripts impose the crystal's symmetry and the acoustic sum rule, and find the modes."}, "notes": ["Our DFT code calculated the vibrations at Γ by perturbation theory in HSEsol, for the relaxed crystal, in its magnetic order and averaged over that order's domains. The force constants come from a coarser k-mesh than usual, on which soft polar vibrations come out too soft."], "structure": {"cell": {"a": 3.948, "c": 12.78}, "sites": [["Sr", "2a", 0, 0, 0], ["Fe", "4d", 0, 0.5, 0.25], ["As", "4e", 0, 0, 0.3637]], "relaxed_in": "HSEsol", "starting_structure": "a measured one from the Crystallography Open Database"}, "values": {"lowest_optical_vibration_at_Γ_in_cm⁻¹": 87, "highest_vibration_at_Γ_without_the_longitudinal_shift_in_cm⁻¹": 259}, "notes_on_the_results": {"notes": ["Optical vibrations at Γ in cm⁻¹, each with the element that has the largest share of its kinetic energy: 87 (×2, 72% Sr), 101 (74% Sr), 124 (×2, 72% As), 198 (100% Fe), 199 (×2, 51% As), 200 (100% As), 254 (×2, 72% Fe), 259 (61% Fe).", "Each element's frequency in cm⁻¹, if one of its atoms moved in every primitive cell, all in step, with the other atoms held, as a root mean square over sites and directions: Sr 83, Fe 193 and As 167. That leaves out the forces between an atom and its own copies, the nearest 3.9 Å away, so an atom that moved alone could be far faster. The root mean square of all the frequencies at Γ, with the three acoustic ones as zero, is 166 cm⁻¹."]}, "run_times": {"this_calculation": ["Our DFT code, HSEsol DFPT Γ-point phonons with their ground state (10 atoms, 3×3×3 k-mesh, spin-polarised): 18 min on 32 vCPUs (AMD EPYC)."]}}